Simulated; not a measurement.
{"formula": "Ag4InF8", "space_group": "R-3m", "property": "Bader charges", "method": {"name": "r²SCAN, with Bader's analysis of the density", "program": "our DFT code", "known_error": "In our tests on over 100 crystals, our DFT code's and VASP's mean charges of an element differed by 0.01 e in the median, and by about 0.3 e at most, in perchlorates, where our DFT code's match a calculation with all the electrons."}, "notes": ["Sites are numbered by element in the order of the structure's list, and are given only where an element's atoms differ by 0.05 e or more.", "A Bader charge is not an oxidation state: in a salt it's usually smaller, and in an alloy it also counts how the atoms share the space.", "Our own script averages the atoms' charges, and gives any maximum of the density on a bond between two like atoms of a non-metal or metalloid to those atoms.", "Electrons between the atoms, as in an electride, count as an atom's unless the density has a maximum there.", "The remaining notes are on the crystal's structure and ground state.", "Without a U, r²SCAN can turn an insulating oxide or halide with moments into a metal.", "r²SCAN can give a metal moments that are too large, or that the real one lacks, and can choose the wrong order."], "caution": "The crystal's structure or ground state is in some doubt; see the notes after the results.", "structure": {"cell": {"a": 6.762, "c": 16.941}, "sites": [["Ag", "3a", 0, 0, 0], ["Ag", "9e", 0.5, 0, 0], ["In", "3b", 0, 0, 0.5], ["F", "6c", 0, 0, 0.2765], ["F", "18h", 0.1447, 0.8553, 0.5737]], "relaxed_in": "r²SCAN", "starting_structure": "a calculated one from the Alexandria database"}, "values": {"mean_charges_e": {"Ag": 0.9, "In": 2.17, "F": -0.72}, "charges_of_unlike_sites_e": {"Ag1": 0.81, "Ag2": 0.93, "F1": -0.65, "F2": -0.75}, "mean_basin_volumes_Å3": {"Ag": 18.5, "In": 11.4, "F": 15.2}}, "ground_state": {"method": "r²SCAN", "program": "our DFT code", "energy_above_hull_meV_per_atom": 127, "magnetic_order": "ferromagnetic", "kind_of_order_is_decided_in_this_method": false}, "notes_on_the_results": {"notes": ["The basins leave out 7% of the cell, where the density is under 0.001 electrons per bohr³.", "The remaining notes are on the crystal's structure and ground state.", "The magnetic order is undecided, since the lowest states are too close to rank with confidence.", "The ground state's Fermi level lies about 0.2 eV below a gap of about 1.0 eV, with 1 hole between them for every 13 atoms."]}, "run_times": {"this_property": ["Our DFT code, r²SCAN single point with Bader charges (13 atoms, 8×8×8 k-mesh, spin-polarised): 33 s on 16 vCPUs (AMD EPYC)."]}}